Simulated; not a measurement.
{"formula": "CaHfO3", "space_group": "I4/mcm", "property": "effective masses", "method": {"name": "r²SCAN without spin–orbit coupling or phonons, as the bare bands' conductivity masses, averaged over each edge's carriers at 300 K", "program": "The DFT code and BoltzTraP2 26.3.1", "known_error": "In our tests against HSE06 with spin–orbit coupling, r²SCAN's mean masses were 8% off for the electrons of 12 semiconductors and 13% off for the holes of nine, which were mostly too light."}, "notes": ["A carrier's mass is the harmonic mean over directions.", "The distance to the next band is the least at one k-point, among the states within 0.1 eV of the edge.", "Values are capped at 50 mₑ. A heavier mass is only rough, and the interpolation's noise can make it far too light.", "Coordinates of k are in the reciprocal axes of the conventional cell.", "The remaining notes are on the crystal's structure and ground state.", "The gap in r²SCAN is typically 20 to 30% too narrow, by our tests.", "With spin–orbit coupling a gap in r²SCAN is usually too narrow, so it needn't be nearer the real one than the gap without."], "caution": "Some of these results are doubtful; see the notes after them.", "values": {"electron_mass_mₑ": 0.84, "electron_masses_by_direction_mₑ": {"in the ab plane": 1.1, "along c": 0.6}, "electron_density_of_states_mass_mₑ": 1.7, "effective_density_of_conduction_states_at_300_K_per_cm3": 5.7e+19, "conduction_bottom_at": "Γ", "distance_to_the_next_conduction_band_eV": 0.0, "hole_mass_mₑ": 1.2, "hole_masses_by_direction_mₑ": {"in the ab plane": 0.77, "along c": "over 50"}, "hole_density_of_states_mass_mₑ": 5.9, "effective_density_of_valence_states_at_300_K_per_cm3": 3.6e+20, "valence_top_at": "Γ", "distance_to_the_next_valence_band_eV": 0.0}, "structure": {"cell": {"a": 5.623, "c": 8.185}, "sites": [["Ca", "4b", 0, 0.5, 0.25], ["Hf", "4c", 0, 0, 0], ["O", "4a", 0, 0, 0.25], ["O", "8h", 0.1758, 0.6758, 0]], "relaxed_in": "r²SCAN", "starting_structure": "a calculated one from the Open Quantum Materials Database"}, "ground_state": {"method": "r²SCAN", "program": "dft", "energy_above_hull_meV_per_atom": 64, "magnetic_order": "none"}, "notes_on_the_results": {"notes": ["Two bands meet at the conduction bottom, to within 5 meV.", "Holes, whose edge lies at Γ: 0.77 mₑ in the ab plane and 1100 along c, with a harmonic mean of 1.16. Their density-of-states mass, with all bands and valleys, is 5.92 mₑ. Two bands meet at the edge, to within 5 meV.", "With spin–orbit coupling the valence top is at the zone-boundary point k = (0, 0, 1), so the holes' masses may differ from these.", "The remaining notes are on the crystal's structure and ground state.", "The crystal lies 64 meV per atom above another structure of this formula, one from the Materials Project in space group Pnma."]}, "run_times": {"this_property": ["r²SCAN single point with band energies, 2 runs (10 atoms, 75 k-points): 5 s (bands at 1 k-point) and 8 s (bands at 50 k-points) on 4 vCPUs (AMD EPYC).", "r²SCAN single point with band energies, 5 runs (10 atoms, 75 k-points): from 7 s (bands at 242 k-points) to 11 s (bands at 320 k-points) on 16 vCPUs (AMD EPYC), summing to 45 s.", "BoltzTraP2, band interpolation and Boltzmann transport (10 atoms, 8 bands, 766 irreducible k-points): 29 s on 4 vCPUs (AMD EPYC).", "Together these used 15 vCPU-minutes."]}}